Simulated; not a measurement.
{"formula": "BiMg2FeO6", "space_group": "R3", "property": "surface energy and band edges", "of": {"face": "(1 0 -1 4)", "terminations": ["half a plane of O, with 2 O at 0.82 Å and 2 Mg at 1.16 Å beneath it as cut", "half a plane of O, with 2 O at 0.85 Å and BiFe at 1.17 Å beneath it as cut"]}, "method": {"name": "r²SCAN+U (U = 2.5 eV on Fe) on a slab", "program": "dft"}, "notes": ["The cut leaves half of one plane on each side, and a face that ends in a whole plane can have very different values.", "The slab's two sides differ, so its energy and stress are their means, and any pair of numbers is in the order of the terminations.", "With a U, the d or f electrons at a face may have several states, and no other was sought.", "The slab is bare and stoichiometric. A learned potential (PET-OMat) chose its cut.", "The values leave out spin–orbit coupling.", "The remaining notes are on the crystal's structure and ground state.", "In our tests on oxides, the gap in r²SCAN with a U missed measured ones by 0.5 eV on average, and was about as often too wide as too narrow.", "r²SCAN+U can choose the wrong magnetic order, or give one to a crystal that really has none."], "caution": "Some of these results are doubtful; see the notes after them.", "values": {"mean_surface_energy_J_per_m2": null, "ionisation_energy_eV": null, "electron_affinity_eV": null}, "structure": {"cell": {"a": 5.235, "c": 14.054}, "sites": [["Bi", "3a", 0, 0, 0], ["Mg", "3a", 0, 0, 0.2082], ["Mg", "3a", 0, 0, 0.7088], ["Fe", "3a", 0, 0, 0.4973], ["O", "9b", 0.0091, 0.6986, 0.1042], ["O", "9b", 0.0391, 0.3707, 0.2687]], "relaxed_in": "r²SCAN+U (U = 2.5 eV on Fe)", "starting_structure": "a calculated one from the Alexandria database", "slab": {"atoms": 120, "thickness_A": 16.7, "surface_cell": {"a": 9.27, "b": 9.27, "gamma": 111.2}}}, "ground_state": {"method": "r²SCAN+U", "program": "dft", "energy_above_hull_meV_per_atom": 21, "magnetic_order": "antiferromagnetic"}, "notes_on_the_results": {"notes": ["As cut, the slab has an electric field inside, from a polar cut or from charge that passes between its sides, and it wasn't relaxed. Another termination of this face needn't have one. Such a field tilts a slab's levels, and makes its energy depend on its thickness. So its figures are unreliable, and none is given as a value.", "The cut breaks 10.0 Mg–O (2.03 to 2.17 Å), 5.0 Bi–O (2.07 to 2.17 Å) and 5.0 Fe–O (1.97 to 2.13 Å) bonds per nm², for the two new faces together."], "on_the_method": {"known_error": "None applies, since it gives no value."}}, "run_times": {"this_property": ["The learned potential PET-OMat, first guess at the structure, which DFT may not use (20 atoms): 10 s on 4 vCPUs (AMD EPYC).", "The learned potential PET-OMat, screening and relaxations of candidate slabs, 6 runs: from 67 s (at most 96 atoms, 1 face) to 6.5 min (at most 200 atoms, 6 faces) on 16 vCPUs, summing to 17 min.", "r²SCAN+U single point, 34 runs (spin-polarised): from 13 s (20 atoms, 66 k-points) to 87 min (100 atoms, 66 k-points, cell with vacuum) on 16 vCPUs, summing to 5.0 h.", "r²SCAN+U single point, 2 runs (160 atoms, 30 k-points, spin-polarised, cell with vacuum): 10 min each on 32 vCPUs (Intel Xeon).", "r²SCAN+U relaxation in a fixed cell, 5 runs (spin-polarised, cell with vacuum): from 86 s (40 atoms, 12 k-points, 6 steps) to 6.5 min (60 atoms, 49 k-points, 6 steps) on 16 vCPUs (Intel Xeon), summing to 20 min.", "r²SCAN+U relaxation in a fixed cell (160 atoms, 16 k-points, spin-polarised, cell with vacuum, 7 steps): 7.5 min on 32 vCPUs (Intel Xeon).", "r²SCAN+U single point with band energies (60 atoms, 110 k-points, bands at 38 k-points, spin-polarised, cell with vacuum): 8.0 min on 16 vCPUs (Intel Xeon).", "r²SCAN+U single point with band energies (20 atoms, 32 k-points, bands at 1 k-point, spin-polarised): 56 s on 4 vCPUs (Intel Xeon).", "r²SCAN+U single point with band energies (160 atoms, 30 k-points, bands at 14 k-points, spin-polarised, cell with vacuum): 12 min on 32 vCPUs (Intel Xeon).", "HSE06 single point with band energies (20 atoms, 32 k-points, bands at 1 k-point, spin-polarised): 58 s on 16 vCPUs (AMD EPYC).", "HSE06 single point, 2 runs (spin-polarised, cell with vacuum): 2.6 min (40 atoms, 16 k-points) and 26 min (100 atoms, 6 k-points) on 16 vCPUs.", "Together these used 121 vCPU-hours.", "These runs were for 9 cuts of its faces together."]}}